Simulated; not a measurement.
{"formula": "Co(BF4)F", "space_group": "C2/c", "property": "electronic permittivity and Born charges", "method": {"name": "HSE06 perturbation theory, with the ions held, on the structure from r²SCAN+U (U = 2.3 eV on Co), in its magnetic order", "program": "dft", "known_error": "In our tests of HSE06 on 15 magnetic insulators, beside four in which it gave no value or didn't finish, the electronic permittivity was typically 6% from the measured one, and no crystal's mean error was much over 10%, except in two compounds of Eu, whose values were 20 and 51% too high."}, "notes": ["The indices and the reflectance, at normal incidence, hold well below the gap and above the vibrations, and the polarisability is by Clausius and Mossotti's relation. A single permittivity is a mean over directions, and the single index and the reflectance follow from the mean electronic permittivity. The principal indices are listed lowest first, and the birefringence is their spread.", "Tensors have x along a and y in the plane of a and b, and a Born tensor is that of the atom at its site's listed position, with a row for each direction of the field. An element's sites are numbered in the structure's order.", "The structure's stability wasn't tested in HSE06.", "The remaining notes are on the crystal's structure and ground state.", "In our tests on five chlorides and bromides, the gap in r²SCAN with a U was up to 1.5 eV too narrow. We have tested no fluoride, whose gap may be several eV too narrow.", "r²SCAN+U can choose the wrong magnetic order, or give one to a crystal that really has none."], "values": {"electronic_permittivity": 1.91, "refractive_index": 1.38, "principal_refractive_indices": [1.367, 1.369, 1.409], "birefringence": 0.042, "reflectance_below_the_gap": 0.026, "electronic_polarisability_Å3_per_formula_unit": 4.96, "electronic_permittivity_tensor": [[1.88, 0, -0.03], [0, 1.87, 0], [-0.03, 0, 1.97]], "born_charges_e": [{"site": "Co", "mean": 2.23, "tensor": [[2.12, -0.1, -0.27], [-0.2, 2.07, 0.04], [-0.14, -0.1, 2.5]]}, {"site": "B", "mean": 2.43, "tensor": [[2.35, 0, 0.4], [0, 2.49, 0], [-0.02, 0, 2.46]]}, {"site": "F1", "mean": -1.03, "tensor": [[-0.87, 0, 0.46], [0, -0.69, 0], [0.43, 0, -1.53]]}, {"site": "F2", "mean": -0.89, "tensor": [[-0.77, 0.25, 0.17], [0.3, -1.11, -0.38], [0.24, -0.38, -0.78]]}, {"site": "F3", "mean": -0.93, "tensor": [[-1.03, -0.38, -0.46], [-0.34, -0.83, -0.36], [-0.38, -0.34, -0.93]]}]}, "structure": {"cell": {"a": 6.788, "b": 8.25, "c": 7.151, "beta": 116.93}, "sites": [["Co", "4a", 0, 0, 0], ["B", "4e", 0, 0.3279, 0.25], ["F", "4e", 0, 0.9159, 0.25], ["F", "8f", 0.0903, 0.2302, 0.1478], ["F", "8f", 0.1658, 0.4259, 0.3982]], "relaxed_in": "r²SCAN+U (U = 2.3 eV on Co)", "starting_structure": "a guess, made by putting other elements into another crystal's structure, and relaxing or resizing it with learned potentials"}, "ground_state": {"method": "r²SCAN+U", "program": "dft", "energy_above_hull_meV_per_atom": 0, "magnetic_order": "antiferromagnetic"}, "run_times": {"this_property": ["HSE06 single point (28 atoms, 8 k-points, spin-polarised): 6.7 min on 16 vCPUs (Intel Xeon).", "HSE06 DFPT permittivity and Born charges with their ground state (28 atoms, 8 k-points, further k-points of its own for the field's response, spin-polarised): 99 s on 32 vCPUs (AMD EPYC).", "Together these used 2.7 vCPU-hours."]}}